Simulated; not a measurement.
{"formula": "La4Ga2O9", "space_group": "P2_1/c", "property": "infrared spectrum", "method": {"name": "r²SCAN, from the harmonic vibrations at Γ and the Born charges", "program": "dft", "known_error": "In our tests of r²SCAN on 200 measured infrared and Raman lines of 41 crystals, half of the frequencies were within 1.6% and nine in ten within 7%, soft ones worst, but no intensity was compared with a measurement."}, "notes": ["By symmetry, the optical modes are 45Ag + 45Bg, seen in Raman spectra alone; and 44Au + 43Bu, seen in infrared spectra alone.", "Only a few kinds of bond are examined in naming a mode's motion, so it may also stretch others.", "The lines are at their harmonic, transverse frequencies. Stability away from Γ wasn't calculated. Intensities are areas, averaged over directions and for a mole of the formula as it's written. A relative one has the largest as 100, and is null where symmetry forbids the line. Brackets give the direction of the field that is absorbed. Only the main shares of the kinetic energy are given.", "The remaining notes are on the crystal's structure and ground state.", "The gap in r²SCAN is typically 20 to 30% too narrow, by our tests."], "structure": {"cell": {"a": 7.985, "b": 11.212, "c": 11.615, "beta": 109.49}, "sites": [["La", "4e", 0.0222, 0.0982, 0.2867], ["La", "4e", 0.1665, 0.6233, 0.5734], ["La", "4e", 0.336, 0.1242, 0.915], ["La", "4e", 0.4745, 0.5847, 0.1915], ["Ga", "4e", 0.1537, 0.1894, 0.6185], ["Ga", "4e", 0.2787, 0.6922, 0.8704], ["O", "4e", 0.0707, 0.0094, 0.8992], ["O", "4e", 0.0659, 0.7479, 0.883], ["O", "4e", 0.1369, 0.2281, 0.4626], ["O", "4e", 0.2039, 0.037, 0.6776], ["O", "4e", 0.2675, 0.7194, 0.2333], ["O", "4e", 0.2769, 0.5365, 0.8237], ["O", "4e", 0.285, 0.2182, 0.2487], ["O", "4e", 0.4246, 0.0017, 0.105], ["O", "4e", 0.4234, 0.7329, 0.0222]], "relaxed_in": "r²SCAN", "starting_structure": "a measured one from the Crystallography Open Database"}, "values": {"infrared_active_lines": 87, "strongest_line_cm-1": 282, "its_intensity_km_per_mol": 1389, "total_intensity_km_per_mol": 11562, "highest_polar_longitudinal_frequency_cm-1": 772, "lines": [{"frequency_cm-1": 65, "symmetry": "Ag", "relative_intensity": null, "raman_active": true, "kinetic_energy": "La 62%, Ga 23%"}, {"frequency_cm-1": 66, "symmetry": "Au (∥ b)", "relative_intensity": 0, "raman_active": false, "kinetic_energy": "La 90%"}, {"frequency_cm-1": 70, "symmetry": "Bg", "relative_intensity": null, "raman_active": true, "kinetic_energy": "La 78%"}, {"frequency_cm-1": 70, "symmetry": "Ag", "relative_intensity": null, "raman_active": true, "kinetic_energy": "La 65%, O 27%"}, {"frequency_cm-1": 71, "symmetry": "Au (∥ b)", "relative_intensity": 0, "raman_active": false, "kinetic_energy": "La 88%"}, {"frequency_cm-1": 74, "symmetry": "Bg", "relative_intensity": null, "raman_active": true, "kinetic_energy": "La 73%, O 21%"}, {"frequency_cm-1": 76, "symmetry": "Bu (⊥ b)", "relative_intensity": 4, "raman_active": false, "kinetic_energy": "La 64%, O 25%"}, {"frequency_cm-1": 77, "symmetry": "Ag", "relative_intensity": null, "raman_active": true, "kinetic_energy": "La 66%, O 21%"}, {"frequency_cm-1": 84, "symmetry": "Ag", "relative_intensity": null, "raman_active": true, "kinetic_energy": "La 80%"}, {"frequency_cm-1": 86, "symmetry": "Bu (⊥ b)", "relative_intensity": 2, "raman_active": false, "kinetic_energy": "La 84%"}, {"frequency_cm-1": 86, "symmetry": "Bg", "relative_intensity": null, "raman_active": true, "kinetic_energy": "La 76%, O 18%"}, {"frequency_cm-1": 87, "symmetry": "Au (∥ b)", "relative_intensity": 0, "raman_active": false, "kinetic_energy": "La 90%"}, {"frequency_cm-1": 90, "symmetry": "Au (∥ b)", "relative_intensity": 0, "raman_active": false, "kinetic_energy": "La 85%"}, {"frequency_cm-1": 91, "symmetry": "Bu (⊥ b)", "relative_intensity": 0, "raman_active": false, "kinetic_energy": "La 91%"}, {"frequency_cm-1": 92, "symmetry": "Bg", "relative_intensity": null, "raman_active": true, "kinetic_energy": "La 89%"}, {"frequency_cm-1": 95, "symmetry": "Ag", "relative_intensity": null, "raman_active": true, "kinetic_energy": "La 74%, Ga 16%"}, {"frequency_cm-1": 97, "symmetry": "Ag", "relative_intensity": null, "raman_active": true, "kinetic_energy": "La 81%"}, {"frequency_cm-1": 98, "symmetry": "Bg", "relative_intensity": null, "raman_active": true, "kinetic_energy": "La 83%"}, {"frequency_cm-1": 99, "symmetry": "Bu (⊥ b)", "relative_intensity": 0, "raman_active": false, "kinetic_energy": "La 88%"}, {"frequency_cm-1": 99, "symmetry": "Au (∥ b)", "relative_intensity": 0, "raman_active": false, "kinetic_energy": "La 47%, O 34%, Ga 19%"}, {"frequency_cm-1": 104, "symmetry": "Bg", "relative_intensity": null, "raman_active": true, "kinetic_energy": "La 74%, Ga 20%"}, {"frequency_cm-1": 104, "symmetry": "Ag", "relative_intensity": null, "raman_active": true, "kinetic_energy": "La 70%, O 15%"}, {"frequency_cm-1": 106, "symmetry": "Au (∥ b)", "relative_intensity": 0, "raman_active": false, "kinetic_energy": "La 77%"}, {"frequency_cm-1": 108, "symmetry": "Ag", "relative_intensity": null, "raman_active": true, "kinetic_energy": "La 86%"}, {"frequency_cm-1": 109, "symmetry": "Bu (⊥ b)", "relative_intensity": 0, "raman_active": false, "kinetic_energy": "La 87%"}, {"frequency_cm-1": 110, "symmetry": "Au (∥ b)", "relative_intensity": 0, "raman_active": false, "kinetic_energy": "O 36%, La 34%, Ga 30%"}, {"frequency_cm-1": 112, "symmetry": "Au (∥ b)", "relative_intensity": 0, "raman_active": false, "kinetic_energy": "La 84%"}, {"frequency_cm-1": 113, "symmetry": "Bg", "relative_intensity": null, "raman_active": true, "kinetic_energy": "La 49%, O 43%"}, {"frequency_cm-1": 113, "symmetry": "Bu (⊥ b)", "relative_intensity": 11, "raman_active": false, "kinetic_energy": "La 64%, O 18%, Ga 18%"}, {"frequency_cm-1": 114, "symmetry": "Ag", "relative_intensity": null, "raman_active": true, "kinetic_energy": "La 83%"}, {"frequency_cm-1": 118, "symmetry": "Bu (⊥ b)", "relative_intensity": 10, "raman_active": false, "kinetic_energy": "La 60%, O 24%, Ga 16%"}, {"frequency_cm-1": 119, "symmetry": "Bg", "relative_intensity": null, "raman_active": true, "kinetic_energy": "La 73%"}, {"frequency_cm-1": 123, "symmetry": "Au (∥ b)", "relative_intensity": 0, "raman_active": false, "kinetic_energy": "La 59%, O 23%, Ga 18%"}, {"frequency_cm-1": 124, "symmetry": "Ag", "relative_intensity": null, "raman_active": true, "kinetic_energy": "La 38%, O 31%, Ga 31%"}, {"frequency_cm-1": 130, "symmetry": "Bg", "relative_intensity": null, "raman_active": true, "kinetic_energy": "La 45%, Ga 29%, O 26%"}, {"frequency_cm-1": 130, "symmetry": "Bu (⊥ b)", "relative_intensity": 3, "raman_active": false, "kinetic_energy": "La 77%, O 15%"}, {"frequency_cm-1": 131, "symmetry": "Au (∥ b)", "relative_intensity": 0, "raman_active": false, "kinetic_energy": "La 56%, O 26%, Ga 18%"}, {"frequency_cm-1": 131, "symmetry": "Bu (⊥ b)", "relative_intensity": 0, "raman_active": false, "kinetic_energy": "O 42%, La 29%, Ga 28%"}, {"frequency_cm-1": 133, "symmetry": "Bg", "relative_intensity": null, "raman_active": true, "kinetic_energy": "La 60%, O 27%"}, {"frequency_cm-1": 136, "symmetry": "Ag", "relative_intensity": null, "raman_active": true, "kinetic_energy": "La 48%, O 33%, Ga 18%"}, {"frequency_cm-1": 140, "symmetry": "Au (∥ b)", "relative_intensity": 0, "raman_active": false, "kinetic_energy": "O 35%, Ga 33%, La 32%"}, {"frequency_cm-1": 143, "symmetry": "Bg", "relative_intensity": null, "raman_active": true, "kinetic_energy": "La 62%, O 25%"}, {"frequency_cm-1": 144, "symmetry": "Au (∥ b)", "relative_intensity": 0, "raman_active": false, "kinetic_energy": "La 56%, Ga 25%, O 19%"}, {"frequency_cm-1": 145, "symmetry": "Ag", "relative_intensity": null, "raman_active": true, "kinetic_energy": "La 48%, O 35%, Ga 17%"}, {"frequency_cm-1": 150, "symmetry": "Ag", "relative_intensity": null, "raman_active": true, "kinetic_energy": "La 46%, O 30%, Ga 24%"}, {"frequency_cm-1": 150, "symmetry": "Bg", "relative_intensity": null, "raman_active": true, "kinetic_energy": "La 71%, Ga 16%"}, {"frequency_cm-1": 155, "symmetry": "Bu (⊥ b)", "relative_intensity": 3, "raman_active": false, "kinetic_energy": "Ga 39%, O 32%, La 30%"}, {"frequency_cm-1": 157, "symmetry": "Bu (⊥ b)", "relative_intensity": 6, "raman_active": false, "kinetic_energy": "O 46%, La 30%, Ga 24%"}, {"frequency_cm-1": 157, "symmetry": "Bg", "relative_intensity": null, "raman_active": true, "kinetic_energy": "Ga 57%, O 28%", "motion": "turns Ga₂O₇ groups"}, {"frequency_cm-1": 165, "symmetry": "Bu (⊥ b)", "relative_intensity": 1, "raman_active": false, "kinetic_energy": "La 52%, O 29%, Ga 19%"}, {"frequency_cm-1": 166, "symmetry": "Bg", "relative_intensity": null, "raman_active": true, "kinetic_energy": "La 59%, O 29%"}, {"frequency_cm-1": 170, "symmetry": "Au (∥ b)", "relative_intensity": 3, "raman_active": false, "kinetic_energy": "La 55%, O 36%"}, {"frequency_cm-1": 171, "symmetry": "Ag", "relative_intensity": null, "raman_active": true, "kinetic_energy": "O 43%, La 31%, Ga 26%"}, {"frequency_cm-1": 171, "symmetry": "Bg", "relative_intensity": null, "raman_active": true, "kinetic_energy": "La 55%, O 39%"}, {"frequency_cm-1": 174, "symmetry": "Ag", "relative_intensity": null, "raman_active": true, "kinetic_energy": "La 42%, O 30%, Ga 27%"}, {"frequency_cm-1": 175, "symmetry": "Bu (⊥ b)", "relative_intensity": 6, "raman_active": false, "kinetic_energy": "La 64%, O 20%, Ga 16%"}, {"frequency_cm-1": 176, "symmetry": "Au (∥ b)", "relative_intensity": 9, "raman_active": false, "kinetic_energy": "O 40%, La 38%, Ga 22%"}, {"frequency_cm-1": 183, "symmetry": "Ag", "relative_intensity": null, "raman_active": true, "kinetic_energy": "La 73%, O 18%"}, {"frequency_cm-1": 185, "symmetry": "Bu (⊥ b)", "relative_intensity": 20, "raman_active": false, "kinetic_energy": "La 47%, Ga 29%, O 24%"}, {"frequency_cm-1": 188, "symmetry": "Bg", "relative_intensity": null, "raman_active": true, "kinetic_energy": "Ga 62%, La 22%, O 16%", "motion": "shifts Ga₂O₇ groups"}, {"frequency_cm-1": 189, "symmetry": "Au (∥ b)", "relative_intensity": 35, "raman_active": false, "kinetic_energy": "O 43%, La 42%, Ga 15%"}, {"frequency_cm-1": 191, "symmetry": "Bg", "relative_intensity": null, "raman_active": true, "kinetic_energy": "La 64%, O 30%"}, {"frequency_cm-1": 192, "symmetry": "Au (∥ b)", "relative_intensity": 4, "raman_active": false, "kinetic_energy": "O 46%, La 32%, Ga 22%"}, {"frequency_cm-1": 192, "symmetry": "Ag", "relative_intensity": null, "raman_active": true, "kinetic_energy": "O 47%, La 35%, Ga 18%"}, {"frequency_cm-1": 194, "symmetry": "Bu (⊥ b)", "relative_intensity": 3, "raman_active": false, "kinetic_energy": "La 73%, O 19%"}, {"frequency_cm-1": 196, "symmetry": "Au (∥ b)", "relative_intensity": 9, "raman_active": false, "kinetic_energy": "La 51%, O 28%, Ga 22%"}, {"frequency_cm-1": 201, "symmetry": "Bu (⊥ b)", "relative_intensity": 2, "raman_active": false, "kinetic_energy": "O 66%, Ga 18%, La 16%", "motion": "stretches La–O"}, {"frequency_cm-1": 205, "symmetry": "Bg", "relative_intensity": null, "raman_active": true, "kinetic_energy": "O 38%, Ga 31%, La 31%", "motion": "bends Ga₂O₇ groups"}, {"frequency_cm-1": 205, "symmetry": "Ag", "relative_intensity": null, "raman_active": true, "kinetic_energy": "O 60%, La 32%", "motion": "bends Ga₂O₇ groups"}, {"frequency_cm-1": 206, "symmetry": "Bu (⊥ b)", "relative_intensity": 5, "raman_active": false, "kinetic_energy": "Ga 44%, O 35%, La 20%", "motion": "bends Ga₂O₇ groups"}, {"frequency_cm-1": 212, "symmetry": "Bg", "relative_intensity": null, "raman_active": true, "kinetic_energy": "Ga 43%, O 32%, La 25%"}, {"frequency_cm-1": 213, "symmetry": "Ag", "relative_intensity": null, "raman_active": true, "kinetic_energy": "O 55%, Ga 26%, La 19%", "motion": "bends Ga₂O₇ groups"}, {"frequency_cm-1": 213, "symmetry": "Au (∥ b)", "relative_intensity": 0, "raman_active": false, "kinetic_energy": "O 65%, La 26%", "motion": "bends Ga₂O₇ groups"}, {"frequency_cm-1": 220, "symmetry": "Bg", "relative_intensity": null, "raman_active": true, "kinetic_energy": "O 72%, La 16%", "motion": "bends Ga₂O₇ groups"}, {"frequency_cm-1": 221, "symmetry": "Bu (⊥ b)", "relative_intensity": 0, "raman_active": false, "kinetic_energy": "O 68%, La 19%", "motion": "bends Ga₂O₇ groups"}, {"frequency_cm-1": 221, "symmetry": "Au (∥ b)", "relative_intensity": 0, "raman_active": false, "kinetic_energy": "O 44%, Ga 43%", "motion": "bends Ga₂O₇ groups"}, {"frequency_cm-1": 223, "symmetry": "Ag", "relative_intensity": null, "raman_active": true, "kinetic_energy": "O 49%, La 28%, Ga 23%"}, {"frequency_cm-1": 229, "symmetry": "Au (∥ b)", "relative_intensity": 2, "raman_active": false, "kinetic_energy": "O 64%, Ga 27%"}, {"frequency_cm-1": 233, "symmetry": "Bu (⊥ b)", "relative_intensity": 0, "raman_active": false, "kinetic_energy": "O 75%, Ga 17%", "motion": "bends Ga₂O₇ groups"}, {"frequency_cm-1": 234, "symmetry": "Bg", "relative_intensity": null, "raman_active": true, "kinetic_energy": "O 77%, La 16%", "motion": "stretches La–O"}, {"frequency_cm-1": 238, "symmetry": "Ag", "relative_intensity": null, "raman_active": true, "kinetic_energy": "O 66%, La 23%", "motion": "stretches La–O"}, {"frequency_cm-1": 241, "symmetry": "Au (∥ b)", "relative_intensity": 8, "raman_active": false, "kinetic_energy": "O 67%, Ga 25%", "motion": "bends Ga₂O₇ groups"}, {"frequency_cm-1": 248, "symmetry": "Bu (⊥ b)", "relative_intensity": 55, "raman_active": false, "kinetic_energy": "O 65%, Ga 21%", "motion": "bends Ga₂O₇ groups"}, {"frequency_cm-1": 250, "symmetry": "Ag", "relative_intensity": null, "raman_active": true, "kinetic_energy": "O 59%, Ga 28%", "motion": "bends Ga₂O₇ groups"}, {"frequency_cm-1": 251, "symmetry": "Au (∥ b)", "relative_intensity": 7, "raman_active": false, "kinetic_energy": "O 66%, Ga 23%", "motion": "bends Ga₂O₇ groups"}, {"frequency_cm-1": 255, "symmetry": "Bg", "relative_intensity": null, "raman_active": true, "kinetic_energy": "O 68%, La 21%", "motion": "bends Ga₂O₇ groups"}, {"frequency_cm-1": 257, "symmetry": "Ag", "relative_intensity": null, "raman_active": true, "kinetic_energy": "O 61%, Ga 26%", "motion": "bends Ga₂O₇ groups"}, {"frequency_cm-1": 261, "symmetry": "Ag", "relative_intensity": null, "raman_active": true, "kinetic_energy": "O 85%", "motion": "bends Ga₂O₇ groups"}, {"frequency_cm-1": 262, "symmetry": "Au (∥ b)", "relative_intensity": 0, "raman_active": false, "kinetic_energy": "O 82%", "motion": "bends Ga₂O₇ groups"}, {"frequency_cm-1": 267, "symmetry": "Bu (⊥ b)", "relative_intensity": 23, "raman_active": false, "kinetic_energy": "O 87%", "motion": "stretches La–O"}, {"frequency_cm-1": 267, "symmetry": "Bg", "relative_intensity": null, "raman_active": true, "kinetic_energy": "O 77%, Ga 16%", "motion": "bends Ga₂O₇ groups"}, {"frequency_cm-1": 269, "symmetry": "Au (∥ b)", "relative_intensity": 30, "raman_active": false, "kinetic_energy": "O 85%", "motion": "stretches La–O"}, {"frequency_cm-1": 272, "symmetry": "Bu (⊥ b)", "relative_intensity": 29, "raman_active": false, "kinetic_energy": "O 83%", "motion": "bends Ga₂O₇ groups"}, {"frequency_cm-1": 275, "symmetry": "Ag", "relative_intensity": null, "raman_active": true, "kinetic_energy": "O 96%", "motion": "stretches La–O"}, {"frequency_cm-1": 277, "symmetry": "Bu (⊥ b)", "relative_intensity": 64, "raman_active": false, "kinetic_energy": "O 82%", "motion": "stretches La–O"}, {"frequency_cm-1": 278, "symmetry": "Bg", "relative_intensity": null, "raman_active": true, "kinetic_energy": "O 80%, Ga 19%", "motion": "bends Ga₂O₇ groups"}, {"frequency_cm-1": 282, "symmetry": "Bu (⊥ b)", "relative_intensity": 100, "raman_active": false, "kinetic_energy": "O 85%", "motion": "bends Ga₂O₇ groups"}, {"frequency_cm-1": 285, "symmetry": "Bg", "relative_intensity": null, "raman_active": true, "kinetic_energy": "O 89%", "motion": "stretches La–O"}, {"frequency_cm-1": 285, "symmetry": "Ag", "relative_intensity": null, "raman_active": true, "kinetic_energy": "O 86%", "motion": "stretches La–O"}, {"frequency_cm-1": 290, "symmetry": "Au (∥ b)", "relative_intensity": 19, "raman_active": false, "kinetic_energy": "O 90%", "motion": "stretches La–O"}, {"frequency_cm-1": 290, "symmetry": "Bu (⊥ b)", "relative_intensity": 5, "raman_active": false, "kinetic_energy": "O 93%", "motion": "bends Ga₂O₇ groups"}, {"frequency_cm-1": 291, "symmetry": "Au (∥ b)", "relative_intensity": 0, "raman_active": false, "kinetic_energy": "O 83%", "motion": "bends Ga₂O₇ groups"}, {"frequency_cm-1": 296, "symmetry": "Bg", "relative_intensity": null, "raman_active": true, "kinetic_energy": "O 84%", "motion": "bends Ga₂O₇ groups"}, {"frequency_cm-1": 297, "symmetry": "Ag", "relative_intensity": null, "raman_active": true, "kinetic_energy": "O 82%", "motion": "stretches La–O"}, {"frequency_cm-1": 298, "symmetry": "Au (∥ b)", "relative_intensity": 2, "raman_active": false, "kinetic_energy": "O 82%", "motion": "stretches La–O"}, {"frequency_cm-1": 299, "symmetry": "Bg", "relative_intensity": null, "raman_active": true, "kinetic_energy": "O 91%", "motion": "stretches La–O"}, {"frequency_cm-1": 303, "symmetry": "Bu (⊥ b)", "relative_intensity": 0, "raman_active": false, "kinetic_energy": "O 96%", "motion": "stretches La–O"}, {"frequency_cm-1": 309, "symmetry": "Au (∥ b)", "relative_intensity": 36, "raman_active": false, "kinetic_energy": "O 87%", "motion": "stretches La–O"}, {"frequency_cm-1": 310, "symmetry": "Bg", "relative_intensity": null, "raman_active": true, "kinetic_energy": "O 93%", "motion": "bends Ga₂O₇ groups"}, {"frequency_cm-1": 311, "symmetry": "Bu (⊥ b)", "relative_intensity": 3, "raman_active": false, "kinetic_energy": "O 86%", "motion": "bends Ga₂O₇ groups"}, {"frequency_cm-1": 313, "symmetry": "Ag", "relative_intensity": null, "raman_active": true, "kinetic_energy": "O 91%", "motion": "bends Ga₂O₇ groups"}, {"frequency_cm-1": 314, "symmetry": "Ag", "relative_intensity": null, "raman_active": true, "kinetic_energy": "O 86%", "motion": "bends Ga₂O₇ groups"}, {"frequency_cm-1": 316, "symmetry": "Au (∥ b)", "relative_intensity": 0, "raman_active": false, "kinetic_energy": "O 91%", "motion": "bends Ga₂O₇ groups"}, {"frequency_cm-1": 318, "symmetry": "Bu (⊥ b)", "relative_intensity": 5, "raman_active": false, "kinetic_energy": "O 83%", "motion": "bends Ga₂O₇ groups"}, {"frequency_cm-1": 321, "symmetry": "Au (∥ b)", "relative_intensity": 0, "raman_active": false, "kinetic_energy": "O 92%", "motion": "bends Ga₂O₇ groups"}, {"frequency_cm-1": 321, "symmetry": "Ag", "relative_intensity": null, "raman_active": true, "kinetic_energy": "O 77%, Ga 21%", "motion": "bends Ga₂O₇ groups"}, {"frequency_cm-1": 330, "symmetry": "Bg", "relative_intensity": null, "raman_active": true, "kinetic_energy": "O 94%", "motion": "bends Ga₂O₇ groups"}, {"frequency_cm-1": 331, "symmetry": "Bu (⊥ b)", "relative_intensity": 3, "raman_active": false, "kinetic_energy": "O 84%", "motion": "bends Ga₂O₇ groups"}, {"frequency_cm-1": 333, "symmetry": "Au (∥ b)", "relative_intensity": 3, "raman_active": false, "kinetic_energy": "O 78%, Ga 20%", "motion": "stretches La–O"}, {"frequency_cm-1": 334, "symmetry": "Bg", "relative_intensity": null, "raman_active": true, "kinetic_energy": "O 83%", "motion": "bends Ga₂O₇ groups"}, {"frequency_cm-1": 340, "symmetry": "Ag", "relative_intensity": null, "raman_active": true, "kinetic_energy": "O 97%", "motion": "stretches La–O"}, {"frequency_cm-1": 342, "symmetry": "Bg", "relative_intensity": null, "raman_active": true, "kinetic_energy": "O 93%", "motion": "bends Ga₂O₇ groups"}, {"frequency_cm-1": 344, "symmetry": "Bg", "relative_intensity": null, "raman_active": true, "kinetic_energy": "O 94%", "motion": "stretches La–O"}, {"frequency_cm-1": 346, "symmetry": "Ag", "relative_intensity": null, "raman_active": true, "kinetic_energy": "O 80%, Ga 19%", "motion": "bends Ga₂O₇ groups"}, {"frequency_cm-1": 351, "symmetry": "Ag", "relative_intensity": null, "raman_active": true, "kinetic_energy": "O 94%", "motion": "stretches La–O"}, {"frequency_cm-1": 353, "symmetry": "Au (∥ b)", "relative_intensity": 6, "raman_active": false, "kinetic_energy": "O 94%", "motion": "stretches La–O"}, {"frequency_cm-1": 354, "symmetry": "Bu (⊥ b)", "relative_intensity": 7, "raman_active": false, "kinetic_energy": "O 81%, Ga 16%", "motion": "bends Ga₂O₇ groups"}, {"frequency_cm-1": 360, "symmetry": "Bu (⊥ b)", "relative_intensity": 33, "raman_active": false, "kinetic_energy": "O 86%", "motion": "bends Ga₂O₇ groups"}, {"frequency_cm-1": 361, "symmetry": "Ag", "relative_intensity": null, "raman_active": true, "kinetic_energy": "O 87%", "motion": "bends Ga₂O₇ groups"}, {"frequency_cm-1": 363, "symmetry": "Bg", "relative_intensity": null, "raman_active": true, "kinetic_energy": "O 81%, Ga 16%", "motion": "stretches La–O"}, {"frequency_cm-1": 369, "symmetry": "Bu (⊥ b)", "relative_intensity": 4, "raman_active": false, "kinetic_energy": "O 80%, Ga 17%", "motion": "stretches La–O"}, {"frequency_cm-1": 382, "symmetry": "Au (∥ b)", "relative_intensity": 14, "raman_active": false, "kinetic_energy": "O 87%", "motion": "stretches La–O"}, {"frequency_cm-1": 382, "symmetry": "Bg", "relative_intensity": null, "raman_active": true, "kinetic_energy": "O 87%", "motion": "bends Ga₂O₇ groups"}, {"frequency_cm-1": 402, "symmetry": "Bu (⊥ b)", "relative_intensity": 1, "raman_active": false, "kinetic_energy": "O 92%", "motion": "stretches La–O"}, {"frequency_cm-1": 408, "symmetry": "Ag", "relative_intensity": null, "raman_active": true, "kinetic_energy": "O 87%", "motion": "stretches La–O"}, {"frequency_cm-1": 409, "symmetry": "Au (∥ b)", "relative_intensity": 7, "raman_active": false, "kinetic_energy": "O 94%", "motion": "stretches La–O"}, {"frequency_cm-1": 410, "symmetry": "Bg", "relative_intensity": null, "raman_active": true, "kinetic_energy": "O 98%", "motion": "stretches La–O"}, {"frequency_cm-1": 453, "symmetry": "Au (∥ b)", "relative_intensity": 0, "raman_active": false, "kinetic_energy": "O 92%", "motion": "bends Ga₂O₇ groups"}, {"frequency_cm-1": 453, "symmetry": "Bu (⊥ b)", "relative_intensity": 1, "raman_active": false, "kinetic_energy": "O 91%", "motion": "stretches La–O"}, {"frequency_cm-1": 455, "symmetry": "Ag", "relative_intensity": null, "raman_active": true, "kinetic_energy": "O 88%", "motion": "stretches La–O"}, {"frequency_cm-1": 457, "symmetry": "Bg", "relative_intensity": null, "raman_active": true, "kinetic_energy": "O 95%", "motion": "stretches La–O"}, {"frequency_cm-1": 462, "symmetry": "Bu (⊥ b)", "relative_intensity": 17, "raman_active": false, "kinetic_energy": "O 94%", "motion": "stretches La–O"}, {"frequency_cm-1": 464, "symmetry": "Ag", "relative_intensity": null, "raman_active": true, "kinetic_energy": "O 95%", "motion": "stretches La–O"}, {"frequency_cm-1": 475, "symmetry": "Bu (⊥ b)", "relative_intensity": 0, "raman_active": false, "kinetic_energy": "O 95%", "motion": "stretches La–O"}, {"frequency_cm-1": 476, "symmetry": "Au (∥ b)", "relative_intensity": 6, "raman_active": false, "kinetic_energy": "O 94%", "motion": "stretches La–O"}, {"frequency_cm-1": 481, "symmetry": "Bg", "relative_intensity": null, "raman_active": true, "kinetic_energy": "O 93%", "motion": "stretches La–O"}, {"frequency_cm-1": 482, "symmetry": "Ag", "relative_intensity": null, "raman_active": true, "kinetic_energy": "O 98%", "motion": "stretches La–O"}, {"frequency_cm-1": 489, "symmetry": "Au (∥ b)", "relative_intensity": 0, "raman_active": false, "kinetic_energy": "O 95%", "motion": "stretches La–O"}, {"frequency_cm-1": 497, "symmetry": "Bg", "relative_intensity": null, "raman_active": true, "kinetic_energy": "O 94%", "motion": "stretches La–O"}, {"frequency_cm-1": 575, "symmetry": "Bu (⊥ b)", "relative_intensity": 20, "raman_active": false, "kinetic_energy": "O 88%", "motion": "stretches Ga–O antisymmetrically"}, {"frequency_cm-1": 577, "symmetry": "Bg", "relative_intensity": null, "raman_active": true, "kinetic_energy": "O 87%", "motion": "stretches Ga–O antisymmetrically"}, {"frequency_cm-1": 579, "symmetry": "Au (∥ b)", "relative_intensity": 40, "raman_active": false, "kinetic_energy": "O 89%", "motion": "stretches Ga–O antisymmetrically"}, {"frequency_cm-1": 585, "symmetry": "Ag", "relative_intensity": null, "raman_active": true, "kinetic_energy": "O 89%", "motion": "stretches Ga–O antisymmetrically"}, {"frequency_cm-1": 591, "symmetry": "Ag", "relative_intensity": null, "raman_active": true, "kinetic_energy": "O 88%", "motion": "stretches Ga–O antisymmetrically"}, {"frequency_cm-1": 599, "symmetry": "Au (∥ b)", "relative_intensity": 26, "raman_active": false, "kinetic_energy": "O 88%", "motion": "stretches Ga–O antisymmetrically"}, {"frequency_cm-1": 625, "symmetry": "Bu (⊥ b)", "relative_intensity": 22, "raman_active": false, "kinetic_energy": "O 93%", "motion": "stretches Ga–O"}, {"frequency_cm-1": 625, "symmetry": "Bg", "relative_intensity": null, "raman_active": true, "kinetic_energy": "O 92%", "motion": "stretches Ga–O"}, {"frequency_cm-1": 626, "symmetry": "Ag", "relative_intensity": null, "raman_active": true, "kinetic_energy": "O 92%", "motion": "stretches Ga–O"}, {"frequency_cm-1": 631, "symmetry": "Au (∥ b)", "relative_intensity": 7, "raman_active": false, "kinetic_energy": "O 92%", "motion": "stretches Ga–O"}, {"frequency_cm-1": 636, "symmetry": "Bu (⊥ b)", "relative_intensity": 37, "raman_active": false, "kinetic_energy": "O 86%", "motion": "stretches Ga–O antisymmetrically"}, {"frequency_cm-1": 638, "symmetry": "Au (∥ b)", "relative_intensity": 0, "raman_active": false, "kinetic_energy": "O 83%, Ga 17%", "motion": "stretches Ga–O antisymmetrically"}, {"frequency_cm-1": 641, "symmetry": "Bg", "relative_intensity": null, "raman_active": true, "kinetic_energy": "O 84%, Ga 16%", "motion": "stretches Ga–O antisymmetrically"}, {"frequency_cm-1": 642, "symmetry": "Ag", "relative_intensity": null, "raman_active": true, "kinetic_energy": "O 85%", "motion": "stretches Ga–O antisymmetrically"}, {"frequency_cm-1": 645, "symmetry": "Bu (⊥ b)", "relative_intensity": 29, "raman_active": false, "kinetic_energy": "O 86%", "motion": "stretches Ga–O antisymmetrically"}, {"frequency_cm-1": 658, "symmetry": "Bg", "relative_intensity": null, "raman_active": true, "kinetic_energy": "O 82%, Ga 17%", "motion": "stretches Ga–O antisymmetrically"}, {"frequency_cm-1": 658, "symmetry": "Ag", "relative_intensity": null, "raman_active": true, "kinetic_energy": "O 85%, Ga 15%", "motion": "stretches Ga–O antisymmetrically"}, {"frequency_cm-1": 687, "symmetry": "Bg", "relative_intensity": null, "raman_active": true, "kinetic_energy": "O 93%", "motion": "stretches Ga–O"}, {"frequency_cm-1": 693, "symmetry": "Bu (⊥ b)", "relative_intensity": 5, "raman_active": false, "kinetic_energy": "O 86%", "motion": "stretches Ga–O antisymmetrically"}, {"frequency_cm-1": 695, "symmetry": "Au (∥ b)", "relative_intensity": 0, "raman_active": false, "kinetic_energy": "O 97%", "motion": "stretches Ga–O symmetrically"}, {"frequency_cm-1": 696, "symmetry": "Bu (⊥ b)", "relative_intensity": 0, "raman_active": false, "kinetic_energy": "O 96%", "motion": "stretches Ga–O"}, {"frequency_cm-1": 699, "symmetry": "Bg", "relative_intensity": null, "raman_active": true, "kinetic_energy": "O 91%", "motion": "stretches Ga–O"}, {"frequency_cm-1": 704, "symmetry": "Ag", "relative_intensity": null, "raman_active": true, "kinetic_energy": "O 97%", "motion": "stretches Ga–O symmetrically"}, {"frequency_cm-1": 718, "symmetry": "Au (∥ b)", "relative_intensity": 4, "raman_active": false, "kinetic_energy": "O 84%, Ga 15%", "motion": "stretches Ga–O antisymmetrically"}, {"frequency_cm-1": 766, "symmetry": "Ag", "relative_intensity": null, "raman_active": true, "kinetic_energy": "O 97%", "motion": "stretches Ga–O antisymmetrically"}, {"frequency_cm-1": 767, "symmetry": "Au (∥ b)", "relative_intensity": 0, "raman_active": false, "kinetic_energy": "O 97%", "motion": "stretches Ga–O antisymmetrically"}, {"frequency_cm-1": 767, "symmetry": "Bu (⊥ b)", "relative_intensity": 5, "raman_active": false, "kinetic_energy": "O 96%", "motion": "stretches Ga–O antisymmetrically"}, {"frequency_cm-1": 768, "symmetry": "Bg", "relative_intensity": null, "raman_active": true, "kinetic_energy": "O 96%", "motion": "stretches Ga–O antisymmetrically"}]}, "ground_state": {"method": "r²SCAN", "program": "dft", "energy_above_hull_meV_per_atom": 0, "magnetic_order": "none"}, "notes_on_the_results": {"notes": ["The Born charges, as means over directions and each element's atoms, are 3.99 for La, 2.70 for Ga and −2.37 for O. A line's dipole needn't follow from the mean Born charges, since their principal values run from 3.05 to 4.63 for La, from 2.16 to 3.28 for Ga and from −2.98 to −1.65 for O."]}, "run_times": {"this_property": ["r²SCAN DFPT Γ-point phonons, permittivity and Born charges with their ground state (60 atoms, 12 k-points, further k-points of its own for the field's response): 6.7 min on 16 vCPUs (AMD EPYC)."]}}